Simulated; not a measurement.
{"formula": "Cu3Fe(PO4)4", "space_group": "Pm", "property": "magnetic ground state among collinear orders", "method": {"name": "r²SCAN+U (U = 2.5 eV on Fe)", "program": "dft", "known_error": "On oxides and halides with a U in our tests, it told rightly whether a magnet has a net moment or is an antiferromagnet in 158 of 184, missed measured ordered moments by 0.3 μB on average, and gave an order to 10 of 11 that really have none. Its competing phases and elements may have used one too. Put on one zero, their energies agreed within 0.13 meV per atom in nine of ten, but about one magnetic run in fifty ended in another state."}, "notes": ["The moments are spins alone, and a site's is that within a sphere whose radius is about 0.4 of its atom's shortest bond.", "A label such as O5 counts that element's sites, in the structure's order.", "r²SCAN binds monovalent Cu in oxides too weakly against divalent Cu and the metal, by about 0.1 eV for each Cu atom in our test against measurement. So it makes Cu₂O unstable against CuO and Cu, though the real one is stable.", "In our tests on oxides, the gap in r²SCAN with a U missed measured ones by 0.5 eV on average, and was about as often too wide as too narrow."], "caution": "Some of these results are doubtful; see the notes after them.", "values": {"magnetic_order": "antiferromagnetic", "kind_of_order_is_decided_in_this_method": true, "net_moment_μB_per_formula_unit": 0.0, "site_moments_μB": {"Fe": [3.96, -3.96], "O5": [0.08, -0.08], "O7": [0.06, -0.06], "O12": [0.08, -0.08]}, "list_of_orders": [{"order": "the ground state's order (spins opposed in all of the Fe–Fe pairs at 5.06 Å, all at 5.92 Å and all at 9.92 Å)", "energy_meV_per_magnetic_atom": -23}, {"order": "spins opposed in none of the Fe–Fe pairs at 5.06 Å, all at 5.92 Å and none at 9.92 Å", "energy_meV_per_magnetic_atom": -22}, {"order": "spins opposed in all of the Fe–Fe pairs at 5.06 Å, none at 5.92 Å and none at 9.92 Å", "energy_meV_per_magnetic_atom": -1.1}, {"order": "parallel spins", "energy_meV_per_magnetic_atom": 0}]}, "structure": {"cell": {"a": 5.059, "b": 5.923, "c": 9.924, "beta": 93.05}, "sites": [["Cu", "1a", 0, 0, 0], ["Cu", "1a", 0.2303, 0, 0.499], ["Cu", "1b", 0.502, 0.5, 0.8786], ["Fe", "1b", 0.835, 0.5, 0.3978], ["P", "1a", 0.4189, 0, 0.8037], ["P", "1a", 0.7984, 0, 0.2929], ["P", "1b", 0.3251, 0.5, 0.5805], ["P", "1b", 0.9519, 0.5, 0.0791], ["O", "1a", 0.1024, 0, 0.3265], ["O", "1a", 0.1231, 0, 0.8285], ["O", "1a", 0.447, 0, 0.6497], ["O", "1a", 0.7754, 0, 0.1376], ["O", "1b", 0.0097, 0.5, 0.2308], ["O", "1b", 0.2723, 0.5, 0.7308], ["O", "1b", 0.6152, 0.5, 0.5569], ["O", "1b", 0.6494, 0.5, 0.0512], ["O", "2c", 0.0876, 0.2997, 0.0112], ["O", "2c", 0.1582, 0.307, 0.5073], ["O", "2c", 0.5749, 0.1986, 0.8687], ["O", "2c", 0.6686, 0.209, 0.3517]], "relaxed_in": "r²SCAN+U (U = 2.5 eV on Fe)", "starting_structure": "a calculated one from the Materials Project"}, "ground_state": {"method": "r²SCAN+U", "program": "dft", "energy_above_hull_meV_per_atom": 76}, "notes_on_the_results": {"notes": ["By their coarse meshes of k-points, the list's energies can be several meV off.", "Spins are opposed in all of the Fe–Fe pairs at 5.06 Å and in all at 5.92 Å. The spins form alternating (1 1 −1) layers, 3.6 Å apart.", "This is the lowest state found from 15 collinear starts. The list's distances and energies, per Fe, are from rougher runs with fewer k-points, on the structure relaxed from parallel spins. With the full k-points, and relaxed only where that promised a gain, this state lies 23 meV per Fe below parallel spins. Relaxing this order promised next to no gain, so its structure is the one to which the parallel start relaxed. The list leaves out further states, from +0.1 up.", "The electrons with a U may settle in several states, and this is the lowest that a search found in this cell."]}}